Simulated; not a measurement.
{"series": "On δ-ZnCl₂(100), one Zn atom takes one I after another", "what_changes": "their number", "about": "These values are gathered from the members' own records, and the series may have further members that aren't given here. A pair of members is compared in the methods that have both. The methods disagree on it if two put it in opposite orders, each by more than any stated margin, and it's otherwise too close to tell if one is within that margin. Signs are counted likewise. A percentage is null where the mean size is within the margin. Agreement between methods doesn't show that they're right.", "quantities": [{"quantity": "the energy to take up the last ligand from its acid, in eV", "methods_and_checks": ["A model of a step in thermal atomic layer etching. Materials and reagents are varied systematically, so this pair needn't be a known or workable etch. Each value is the energy of its equation's right side less the left, so a large positive one is a very unfavourable step. What isn't in square brackets is a gas. Each gas is the one written molecule, though some would condense or form dimers, as those of Al and Ga do strongly. Plane-wave PAW DFT, with no zero-point terms. Learned potentials proposed the structures, r²SCAN+rVV10 converged them, and any other method is a single point on those. RPBE has no dispersion term, so can put a state that dispersion binds, as it does a large adsorbed molecule, far too high. This sort missed our check against the temperatures at which chlorosilanes and TiCl₄ begin to etch fluoride powders, which tests only an order. Over 17 cases, the energy of an atom's whole removal from one flat face in r²SCAN+rVV10 put 28 of 38 like pairs (74%) in the measured order, where the mark was 75% and chance gives 50%. Those cases rest on seven slabs, and no other ligand or sort of surface was tested. With two or more ligands on the atom, one search alone can miss a far lower form. "], "members": [{"member": "1", "note": "[surface] + HI → [Zn with 1 I] + HCl.", "r²SCAN+rVV10": -0.25, "HSE06-D3(BJ)": -0.36, "rev-vdW-DF2": -0.25, "RPBE": -0.17, "ωB97M-V": -0.26}, {"member": "2", "note": "[Zn with 1 I] + HI → [Zn with 2 I] + HCl.", "r²SCAN+rVV10": -0.17, "HSE06-D3(BJ)": -0.3, "rev-vdW-DF2": -0.17, "RPBE": -0.07, "ωB97M-V": -0.19}], "agreement": {"margin": 0.03, "all methods but RPBE": {"on_each_member's_sign": {"agree": 2, "disagree": 0}, "on_each_pair's_order": {"agree": 1, "disagree": 0}}, "all methods": {"on_each_member's_sign": {"agree": 2, "disagree": 0}, "on_each_pair's_order": {"agree": 1, "disagree": 0}}, "HSE06-D3(BJ) against r²SCAN+rVV10": {"on_each_member's_sign": {"agree": 2, "disagree": 0}, "on_each_pair's_order": {"agree": 1, "disagree": 0}, "mean_difference": -0.12, "mean_absolute_difference_as_percent_of_the_mean_size": 57.1, "mean_absolute_difference_in_changes_between_members_as_percent_of_their_mean_size": 25.0}, "rev-vdW-DF2 against r²SCAN+rVV10": {"on_each_member's_sign": {"agree": 2, "disagree": 0}, "on_each_pair's_order": {"agree": 1, "disagree": 0}, "mean_difference": 0.0, "mean_absolute_difference_as_percent_of_the_mean_size": 0.0, "mean_absolute_difference_in_changes_between_members_as_percent_of_their_mean_size": 0.0}, "ωB97M-V against r²SCAN+rVV10": {"on_each_member's_sign": {"agree": 2, "disagree": 0}, "on_each_pair's_order": {"agree": 1, "disagree": 0}, "mean_difference": -0.015, "mean_absolute_difference_as_percent_of_the_mean_size": 7.1, "mean_absolute_difference_in_changes_between_members_as_percent_of_their_mean_size": 12.5}, "RPBE against r²SCAN+rVV10": {"on_each_member's_sign": {"agree": 2, "disagree": 0}, "on_each_pair's_order": {"agree": 1, "disagree": 0}, "mean_difference": 0.09, "mean_absolute_difference_as_percent_of_the_mean_size": 42.9, "mean_absolute_difference_in_changes_between_members_as_percent_of_their_mean_size": 25.0}}}, {"quantity": "the energy for the atom to leave with its ligands, in eV", "methods_and_checks": ["A model of a step in thermal atomic layer etching. Materials and reagents are varied systematically, so this pair needn't be a known or workable etch. Each value is the energy of its equation's right side less the left, so a large positive one is a very unfavourable step. What isn't in square brackets is a gas. Each gas is the one written molecule, though some would condense or form dimers, as those of Al and Ga do strongly. Plane-wave PAW DFT, with no zero-point terms. Learned potentials proposed the structures, r²SCAN+rVV10 converged them, and any other method is a single point on those. RPBE has no dispersion term, so can put a state that dispersion binds, as it does a large adsorbed molecule, far too high. This sort missed our check against the temperatures at which chlorosilanes and TiCl₄ begin to etch fluoride powders, which tests only an order. Over 17 cases, the energy of an atom's whole removal from one flat face in r²SCAN+rVV10 put 28 of 38 like pairs (74%) in the measured order, where the mark was 75% and chance gives 50%. Those cases rest on seven slabs, and no other ligand or sort of surface was tested. With two or more ligands on the atom, one search alone can miss a far lower form. "], "members": [{"member": "1", "note": "[Zn with 1 I] → [vacancy] + ZnClI. In r²SCAN+rVV10 the vacancy can heal by 0.8 eV.", "r²SCAN+rVV10": 2.58, "HSE06-D3(BJ)": 2.69, "rev-vdW-DF2": 2.23, "RPBE": 1.08, "ωB97M-V": 2.51}, {"member": "2", "note": "[Zn with 2 I] → [vacancy] + ZnI₂. In r²SCAN+rVV10 the vacancy can heal by 0.8 eV.", "r²SCAN+rVV10": 2.49, "HSE06-D3(BJ)": 2.68, "rev-vdW-DF2": 2.15, "RPBE": 0.9, "ωB97M-V": 2.44}], "agreement": {"margin": 0.03, "all methods but RPBE": {"on_each_member's_sign": {"agree": 2, "disagree": 0}, "on_each_pair's_order": {"agree": 0, "disagree": 0, "too_close_to_tell": 1}}, "all methods": {"on_each_member's_sign": {"agree": 2, "disagree": 0}, "on_each_pair's_order": {"agree": 0, "disagree": 0, "too_close_to_tell": 1}}, "HSE06-D3(BJ) against r²SCAN+rVV10": {"on_each_member's_sign": {"agree": 2, "disagree": 0}, "on_each_pair's_order": {"agree": 0, "disagree": 0, "too_close_to_tell": 1}, "mean_difference": 0.15, "mean_absolute_difference_as_percent_of_the_mean_size": 5.9, "mean_absolute_difference_in_changes_between_members_as_percent_of_their_mean_size": 88.9}, "rev-vdW-DF2 against r²SCAN+rVV10": {"on_each_member's_sign": {"agree": 2, "disagree": 0}, "on_each_pair's_order": {"agree": 1, "disagree": 0}, "mean_difference": -0.345, "mean_absolute_difference_as_percent_of_the_mean_size": 13.6, "mean_absolute_difference_in_changes_between_members_as_percent_of_their_mean_size": 11.1}, "ωB97M-V against r²SCAN+rVV10": {"on_each_member's_sign": {"agree": 2, "disagree": 0}, "on_each_pair's_order": {"agree": 1, "disagree": 0}, "mean_difference": -0.06, "mean_absolute_difference_as_percent_of_the_mean_size": 2.4, "mean_absolute_difference_in_changes_between_members_as_percent_of_their_mean_size": 22.2}, "RPBE against r²SCAN+rVV10": {"on_each_member's_sign": {"agree": 2, "disagree": 0}, "on_each_pair's_order": {"agree": 1, "disagree": 0}, "mean_difference": -1.55, "mean_absolute_difference_as_percent_of_the_mean_size": 60.9, "mean_absolute_difference_in_changes_between_members_as_percent_of_their_mean_size": 100.0}}}, {"quantity": "the energy of the whole removal from this site, in eV", "methods_and_checks": ["A model of a step in thermal atomic layer etching. Materials and reagents are varied systematically, so this pair needn't be a known or workable etch. Each value is the energy of its equation's right side less the left, so a large positive one is a very unfavourable step. What isn't in square brackets is a gas. Each gas is the one written molecule, though some would condense or form dimers, as those of Al and Ga do strongly. Plane-wave PAW DFT, with no zero-point terms. Learned potentials proposed the structures, r²SCAN+rVV10 converged them, and any other method is a single point on those. RPBE has no dispersion term, so can put a state that dispersion binds, as it does a large adsorbed molecule, far too high. This sort missed our check against the temperatures at which chlorosilanes and TiCl₄ begin to etch fluoride powders, which tests only an order. Over 17 cases, the energy of an atom's whole removal from one flat face in r²SCAN+rVV10 put 28 of 38 like pairs (74%) in the measured order, where the mark was 75% and chance gives 50%. Those cases rest on seven slabs, and no other ligand or sort of surface was tested. With two or more ligands on the atom, one search alone can miss a far lower form. "], "members": [{"member": "1", "note": "[surface] + HI → [vacancy] + ZnClI + HCl. In r²SCAN+rVV10 the vacancy can heal by 0.8 eV.", "r²SCAN+rVV10": 2.32, "HSE06-D3(BJ)": 2.32, "rev-vdW-DF2": 1.97, "RPBE": 0.91, "ωB97M-V": 2.26}, {"member": "2", "note": "[surface] + 2 HI → [vacancy] + ZnI₂ + 2 HCl. In r²SCAN+rVV10 the vacancy can heal by 0.8 eV.", "r²SCAN+rVV10": 2.06, "HSE06-D3(BJ)": 2.02, "rev-vdW-DF2": 1.73, "RPBE": 0.65, "ωB97M-V": 2.0}], "agreement": {"margin": 0.03, "all methods but RPBE": {"on_each_member's_sign": {"agree": 2, "disagree": 0}, "on_each_pair's_order": {"agree": 1, "disagree": 0}}, "all methods": {"on_each_member's_sign": {"agree": 2, "disagree": 0}, "on_each_pair's_order": {"agree": 1, "disagree": 0}}, "HSE06-D3(BJ) against r²SCAN+rVV10": {"on_each_member's_sign": {"agree": 2, "disagree": 0}, "on_each_pair's_order": {"agree": 1, "disagree": 0}, "mean_difference": -0.02, "mean_absolute_difference_as_percent_of_the_mean_size": 0.9, "mean_absolute_difference_in_changes_between_members_as_percent_of_their_mean_size": 15.4}, "rev-vdW-DF2 against r²SCAN+rVV10": {"on_each_member's_sign": {"agree": 2, "disagree": 0}, "on_each_pair's_order": {"agree": 1, "disagree": 0}, "mean_difference": -0.34, "mean_absolute_difference_as_percent_of_the_mean_size": 15.5, "mean_absolute_difference_in_changes_between_members_as_percent_of_their_mean_size": 7.7}, "ωB97M-V against r²SCAN+rVV10": {"on_each_member's_sign": {"agree": 2, "disagree": 0}, "on_each_pair's_order": {"agree": 1, "disagree": 0}, "mean_difference": -0.06, "mean_absolute_difference_as_percent_of_the_mean_size": 2.7, "mean_absolute_difference_in_changes_between_members_as_percent_of_their_mean_size": 0.0}, "RPBE against r²SCAN+rVV10": {"on_each_member's_sign": {"agree": 2, "disagree": 0}, "on_each_pair's_order": {"agree": 1, "disagree": 0}, "mean_difference": -1.41, "mean_absolute_difference_as_percent_of_the_mean_size": 64.4, "mean_absolute_difference_in_changes_between_members_as_percent_of_their_mean_size": 0.0}}}, {"quantity": "the energy of the whole removal from the bulk crystal, in eV", "methods_and_checks": ["A model of a step in thermal atomic layer etching. Materials and reagents are varied systematically, so this pair needn't be a known or workable etch. Each value is the energy of its equation's right side less the left, so a large positive one is a very unfavourable step. What isn't in square brackets is a gas. Each gas is the one written molecule, though some would condense or form dimers, as those of Al and Ga do strongly. Plane-wave PAW DFT, with no zero-point terms. Learned potentials proposed the structures, r²SCAN+rVV10 converged them, and any other method is a single point on those. RPBE has no dispersion term, so can put a state that dispersion binds, as it does a large adsorbed molecule, far too high. This sort missed our check against the temperatures at which chlorosilanes and TiCl₄ begin to etch fluoride powders, which tests only an order. Over 17 cases, the energy of an atom's whole removal from one flat face in r²SCAN+rVV10 put 28 of 38 like pairs (74%) in the measured order, where the mark was 75% and chance gives 50%. Those cases rest on seven slabs, and no other ligand or sort of surface was tested. With two or more ligands on the atom, one search alone can miss a far lower form. "], "members": [{"member": "1", "note": "[Zn's share of the crystal] + HI → ZnClI + HCl.", "r²SCAN+rVV10": 1.35, "HSE06-D3(BJ)": 1.32, "rev-vdW-DF2": 1.06, "RPBE": 0.18, "ωB97M-V": 1.3}, {"member": "2", "note": "[Zn's share of the crystal] + 2 HI → ZnI₂ + 2 HCl.", "r²SCAN+rVV10": 1.09, "HSE06-D3(BJ)": 1.02, "rev-vdW-DF2": 0.81, "RPBE": -0.08, "ωB97M-V": 1.04}], "agreement": {"margin": 0.03, "all methods but RPBE": {"on_each_member's_sign": {"agree": 2, "disagree": 0}, "on_each_pair's_order": {"agree": 1, "disagree": 0}}, "all methods": {"on_each_member's_sign": {"agree": 1, "disagree": 1}, "on_each_pair's_order": {"agree": 1, "disagree": 0}}, "HSE06-D3(BJ) against r²SCAN+rVV10": {"on_each_member's_sign": {"agree": 2, "disagree": 0}, "on_each_pair's_order": {"agree": 1, "disagree": 0}, "mean_difference": -0.05, "mean_absolute_difference_as_percent_of_the_mean_size": 4.1, "mean_absolute_difference_in_changes_between_members_as_percent_of_their_mean_size": 15.4}, "rev-vdW-DF2 against r²SCAN+rVV10": {"on_each_member's_sign": {"agree": 2, "disagree": 0}, "on_each_pair's_order": {"agree": 1, "disagree": 0}, "mean_difference": -0.285, "mean_absolute_difference_as_percent_of_the_mean_size": 23.4, "mean_absolute_difference_in_changes_between_members_as_percent_of_their_mean_size": 3.8}, "ωB97M-V against r²SCAN+rVV10": {"on_each_member's_sign": {"agree": 2, "disagree": 0}, "on_each_pair's_order": {"agree": 1, "disagree": 0}, "mean_difference": -0.05, "mean_absolute_difference_as_percent_of_the_mean_size": 4.1, "mean_absolute_difference_in_changes_between_members_as_percent_of_their_mean_size": 0.0}, "RPBE against r²SCAN+rVV10": {"on_each_member's_sign": {"agree": 1, "disagree": 1}, "on_each_pair's_order": {"agree": 1, "disagree": 0}, "mean_difference": -1.17, "mean_absolute_difference_as_percent_of_the_mean_size": 95.9, "mean_absolute_difference_in_changes_between_members_as_percent_of_their_mean_size": 0.0}}}]}